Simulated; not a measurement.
{"material": "amorphous SiO₂/largely crystalline HfO₂ with an oxide layer of 75% Sc and 25% Ga", "family": "dipole layers between amorphous silica and largely crystalline hafnia", "design": {"dopant": "Ga", "codopant": "Sc", "share": 75}, "added_cations_1e14_per_cm2": {"Ga": 1.81, "Sc": 5.44}, "method": "Learned potentials made this structure. NEP89 quenched the two films, and PET-MAD relaxed them, and then, with every mass set to 25 u, melted the middle of the stack at 5000 K, held it at 3200 K for 4.5 ps, cooled it to 1400 K in 9 ps and then to 100 K, and relaxed it. r²SCAN at 500 eV (PAW, Γ point, dipole correction) then relaxed it for up to 12 steps, towards 0.12 eV/Å. Atoms tagged 0 stayed where the potentials put them, and those tagged 2 moved as one body. The undoped stacks' and crystalline oxides' values were calculated beforehand in the DFT code, with the same PAW files. A threshold shift is the vacuum step of a blank, which is the same stack with a layer of HfO₂, less this stack's.", "check_against_measurements": "This method missed its check: for six elements, differences between mean shifts were 0.32 V off, where 0.25 was allowed and predicting no change gives 0.44. That supports a large change's direction, and not its size. The other quantities are unchecked. No measured shift was compared for Ga. Measured with Sc alone, in other stacks: −0.05 V for a whole film of its oxide, with fixed charge taken out (Adachi et al., ECS Transactions 11(4), 157, 2007).", "limits": "There is no silicon channel, gate metal or fixed charge, and the layer was put at the interface by hand. The potentials have no explicit long-range electrostatics. PET-MAD's energies favour large dipoles more than r²SCAN's do, so it probably exaggerates differences between layers. The slab's free faces can set its gap. The melt's height is fixed by an assumed volume for each oxide, which the added thickness mostly repeats.", "note": "This is one small glass. Its step scatters from glass to glass by 0.6 to 1.2 V, depending on the layer, so only the mean of many is a prediction. A state's shares are as the DFT code divides it among the atoms, and another division would give other shares.", "zero_of_the_shifts": "The blank only adds HfO₂ to HfO₂, which should shift nothing, yet its vacuum step lies 0.26 ± 0.05 V from that of the stack with no layer, for an unknown cause. So the zero of these shifts is unsure by about that much, and those from the blank were mostly more negative than the measured ones. This layer's mean shift is negative from the blank and positive from the stack with no layer, so the calculation doesn't show which way it moves a threshold.", "threshold_shift_of_all_cells_V": {"mean": -0.206, "standard_error": 0.065, "cells": 125, "mean_from_the_stack_with_no_layer": 0.062}, "r2SCAN": {"vacuum_step_hafnia_less_silica_eV": -1.176, "slab_gap_eV": 3.847, "highest_filled_state_shares": {"O": 0.95, "Si": 0.0, "Hf": 0.05, "Sc": 0.0, "Ga": 0.0}, "lowest_empty_state_shares": {"O": 0.29, "Si": 0.01, "Hf": 0.03, "Sc": 0.66, "Ga": 0.01}, "threshold_shift_V": -0.238, "largest_force_left_eV_per_angstrom": 0.055, "dopants": {"Ga": {"effective_coordination_number": 3.92, "oxygen_bond_angstrom": 1.832, "share_of_its_oxygens_on_Si": 0.62, "share_of_its_oxygens_on_Hf": 0.25}, "Sc": {"effective_coordination_number": 4.3, "oxygen_bond_angstrom": 2.053, "share_of_its_oxygens_on_Si": 0.65, "share_of_its_oxygens_on_Hf": 0.43}}, "Si_O_Si_bridges": 40, "oxygens_on_one_Si": 16, "O_O_bonds": 0}, "structure_from_the_learned_potentials": {"cell_angstrom": [10.5, 10.5, 29.0], "elements": "O O O O O Si Si O Si Si Si O Si Si O O O Si O Si Si O O Si Si Si O O O O O Si O O O O O O O O Si O O O Si O O O O O O O O Si O O O Si Si O Si Si Si O Si O Si O O O O O Hf O O O Hf O Hf O O O O O O O Hf O O O Hf Hf O O O O Hf O O O O O O Hf Hf O Hf O Hf O O Hf O O Hf Hf O O Hf O Hf O Hf O Hf O Hf O O Hf O Hf O O Hf O O O O O O O Hf Hf Sc O O Sc O Sc Sc O O Ga O Sc O Sc O O O Ga O O", "tags": "10101100000011110010110100110001001100111010000101011100101101001011011021122222121211221221222121211111111222211122211221121112221212122121121111111111111111111111", "positions_angstrom": [[10.413, 6.334, 16.203], [6.463, 9.793, 5.344], [8.821, 2.877, 12.68], [7.145, 3.904, 5.725], [8.354, 1.595, 15.049], [9.319, 0.77, 9.085], [5.062, 9.721, 6.182], [4.737, 3.018, 6.268], [2.286, 0.317, 6.262], [1.471, 7.931, 7.531], [6.609, 5.971, 8.617], [3.157, 4.156, 7.998], [3.981, 4.756, 11.538], [9.195, 4.376, 12.106], [1.133, 7.969, 9.115], [5.12, 5.843, 12.031], [5.326, 6.929, 8.243], [5.747, 4.28, 6.46], [1.112, 7.866, 14.431], [3.699, 2.698, 7.458], [0.65, 9.012, 10.264], [4.83, 3.596, 10.772], [3.79, 0.089, 5.626], [7.93, 2.849, 14.051], [8.681, 3.822, 6.293], [6.807, 9.943, 8.612], [10.482, 8.266, 11.539], [9.902, 9.965, 9.796], [4.597, 8.189, 6.072], [6.177, 4.528, 8.011], [0.676, 4.201, 8.637], [4.033, 2.292, 10.199], [8.748, 3.639, 7.913], [8.982, 10.395, 5.405], [7.838, 5.254, 12.467], [6.882, 5.878, 10.156], [1.889, 9.407, 6.973], [8.011, 6.479, 7.897], [9.802, 2.129, 9.802], [7.669, 0.731, 9.108], [2.182, 4.171, 9.312], [4.516, 2.015, 8.677], [2.73, 9.46, 13.086], [9.978, 0.842, 7.621], [9.97, 1.032, 6.005], [5.452, 10.163, 7.721], [8.366, 7.775, 5.582], [2.442, 2.732, 10.088], [2.732, 6.909, 7.279], [1.964, 9.949, 10.431], [0.962, 0.732, 5.398], [4.937, 10.084, 16.608], [4.279, 1.114, 11.266], [10.261, 7.69, 15.327], [9.45, 2.54, 5.646], [2.49, 1.681, 7.135], [7.115, 7.64, 12.055], [7.912, 9.303, 5.923], [6.517, 9.044, 11.443], [6.484, 8.967, 9.841], [9.066, 6.73, 6.637], [6.702, 6.089, 11.713], [4.341, 6.862, 6.933], [4.889, 5.607, 6.028], [1.476, 9.406, 14.02], [9.337, 5.275, 5.955], [9.74, 3.629, 9.196], [7.556, 10.103, 12.076], [0.046, 7.358, 6.967], [2.792, 5.224, 10.458], [9.302, 4.493, 10.487], [7.828, 9.237, 7.557], [9.482, 9.49, 22.116], [1.503, 6.186, 19.418], [6.498, 10.297, 14.586], [0.095, 0.741, 21.836], [6.814, 7.74, 23.207], [5.662, 2.49, 23.646], [4.223, 2.488, 22.126], [2.854, 9.482, 23.589], [9.5, 7.738, 18.236], [0.41, 5.991, 23.652], [6.022, 0.906, 18.521], [5.663, 5.994, 23.646], [8.196, 4.177, 14.885], [3.798, 2.694, 19.927], [6.815, 4.241, 23.212], [2.853, 5.985, 23.6], [4.073, 9.336, 19.953], [0.096, 4.239, 21.839], [9.48, 2.491, 22.119], [2.788, 7.794, 19.529], [2.817, 0.739, 21.641], [5.343, 4.238, 21.83], [2.854, 2.481, 23.605], [4.091, 7.552, 17.994], [9.481, 5.991, 22.115], [3.841, 4.403, 17.892], [0.411, 2.488, 23.656], [0.364, 1.078, 17.254], [6.097, 5.561, 16.293], [6.641, 7.748, 17.87], [6.76, 6.032, 19.67], [4.795, 2.526, 18.197], [10.409, 5.895, 18.199], [8.305, 0.17, 17.557], [1.551, 2.72, 16.758], [5.344, 7.737, 21.821], [4.226, 5.987, 22.126], [2.82, 7.726, 21.64], [8.102, 2.494, 23.584], [7.925, 7.681, 19.502], [3.178, 1.642, 17.138], [4.004, 5.945, 20.003], [1.563, 7.736, 23.225], [1.561, 4.236, 23.232], [8.07, 4.24, 21.627], [1.542, 8.974, 18.584], [5.399, 5.894, 18.105], [8.07, 0.745, 21.627], [6.811, 0.741, 23.209], [9.309, 5.886, 19.998], [10.339, 9.698, 18.057], [8.102, 9.491, 23.577], [2.693, 4.445, 19.552], [6.243, 3.81, 18.665], [7.829, 0.626, 19.528], [2.818, 4.228, 21.648], [0.412, 9.488, 23.653], [4.227, 9.487, 22.118], [0.592, 2.496, 14.964], [1.563, 0.736, 23.227], [2.715, 3.817, 15.425], [0.098, 7.741, 21.831], [7.948, 4.301, 19.508], [5.663, 9.49, 23.639], [8.102, 5.994, 23.579], [1.058, 3.995, 18.217], [8.072, 7.738, 21.624], [9.355, 9.733, 19.89], [5.688, 2.419, 16.259], [5.341, 0.74, 21.824], [6.783, 0.732, 16.248], [5.321, 9.211, 18.392], [4.599, 3.265, 14.714], [4.111, 1.388, 14.258], [1.877, 10.297, 15.343], [10.195, 0.726, 15.337], [0.01, 10.09, 13.611], [1.512, 3.903, 13.795], [9.083, 8.786, 12.772], [8.755, 2.445, 19.836], [8.912, 7.493, 14.437], [3.361, 10.004, 11.51], [6.362, 2.643, 13.597], [5.74, 0.705, 13.103], [0.071, 4.804, 12.813], [7.994, 5.738, 15.892], [10.09, 9.13, 16.112], [6.8, 9.357, 19.835], [8.711, 4.881, 17.698], [3.551, 0.406, 15.731], [5.056, 9.355, 12.012], [3.353, 4.146, 12.908]]}, "structure_after_r2SCAN": {"cell_angstrom": [10.5, 10.5, 29.0], "elements": "O O O O O Si Si O Si Si Si O Si Si O O O Si O Si Si O O Si Si Si O O O O O Si O O O O O O O O Si O O O Si O O O O O O O O Si O O O Si Si O Si Si Si O Si O Si O O O O O Hf O O O Hf O Hf O O O O O O O Hf O O O Hf Hf O O O O Hf O O O O O O Hf Hf O Hf O Hf O O Hf O O Hf Hf O O Hf O Hf O Hf O Hf O Hf O O Hf O Hf O O Hf O O O O O O O Hf Hf Sc O O Sc O Sc Sc O O Ga O Sc O Sc O O O Ga O O", "tags": "10101100000011110010110100110001001100111010000101011100101101001011011021122222121211221221222121211111111222211122211221121112221212122121121111111111111111111111", "positions_angstrom": [[9.945, 6.765, 16.413], [6.463, 9.793, 5.344], [8.679, 3.054, 12.844], [7.145, 3.904, 5.725], [8.117, 1.905, 15.222], [9.314, 0.776, 9.082], [5.062, 9.721, 6.182], [4.737, 3.018, 6.268], [2.286, 0.317, 6.262], [1.471, 7.931, 7.531], [6.609, 5.971, 8.617], [3.157, 4.156, 7.998], [3.94, 4.794, 11.533], [9.11, 4.474, 12.127], [1.123, 7.995, 9.118], [5.069, 5.898, 12.004], [5.326, 6.929, 8.243], [5.747, 4.28, 6.46], [0.916, 8.186, 14.734], [3.699, 2.698, 7.458], [0.618, 9.016, 10.283], [4.783, 3.61, 10.799], [3.79, 0.089, 5.626], [7.703, 3.106, 14.162], [8.681, 3.822, 6.293], [6.807, 9.943, 8.612], [10.463, 8.31, 11.584], [9.858, 9.959, 9.805], [4.597, 8.189, 6.072], [6.177, 4.528, 8.011], [0.676, 4.201, 8.637], [4.007, 2.301, 10.203], [8.748, 3.639, 7.913], [8.982, 10.395, 5.405], [7.794, 5.395, 12.46], [6.865, 5.929, 10.156], [1.889, 9.407, 6.973], [8.011, 6.479, 7.897], [9.812, 2.127, 9.806], [7.669, 0.746, 9.078], [2.175, 4.181, 9.302], [4.516, 2.015, 8.677], [2.572, 9.648, 13.231], [9.978, 0.842, 7.621], [9.97, 1.032, 6.005], [5.452, 10.163, 7.721], [8.366, 7.775, 5.582], [2.422, 2.743, 10.071], [2.732, 6.909, 7.279], [1.911, 9.966, 10.486], [0.962, 0.732, 5.398], [4.644, 10.539, 16.809], [4.194, 1.148, 11.306], [9.96, 8.089, 15.472], [9.45, 2.54, 5.646], [2.49, 1.681, 7.135], [7.014, 7.746, 12.043], [7.912, 9.303, 5.923], [6.386, 9.161, 11.507], [6.405, 9.078, 9.898], [9.066, 6.73, 6.637], [6.644, 6.195, 11.7], [4.341, 6.862, 6.933], [4.889, 5.607, 6.028], [1.309, 9.667, 14.16], [9.337, 5.275, 5.955], [9.734, 3.631, 9.206], [7.39, 10.232, 12.17], [0.046, 7.358, 6.967], [2.768, 5.249, 10.435], [9.245, 4.468, 10.5], [7.828, 9.237, 7.557], [9.001, 9.998, 22.34], [1.083, 6.648, 19.625], [6.277, 10.583, 14.793], [-0.386, 1.248, 22.06], [6.333, 8.248, 23.431], [5.182, 2.998, 23.87], [3.742, 2.996, 22.351], [2.373, 9.99, 23.813], [9.052, 8.202, 18.415], [-0.071, 6.499, 23.876], [5.61, 1.425, 18.772], [5.182, 6.502, 23.87], [7.818, 4.478, 14.969], [3.404, 3.198, 20.084], [6.334, 4.749, 23.436], [2.372, 6.493, 23.824], [3.585, 9.851, 20.185], [-0.385, 4.746, 22.064], [8.999, 2.998, 22.343], [2.351, 8.28, 19.742], [2.336, 1.247, 21.865], [4.862, 4.746, 22.054], [2.373, 2.989, 23.829], [3.668, 8.076, 18.226], [9.0, 6.498, 22.339], [3.47, 4.921, 18.066], [-0.07, 2.996, 23.88], [0.029, 1.474, 17.304], [5.879, 6.088, 16.573], [6.197, 8.313, 18.151], [6.356, 6.532, 19.865], [4.423, 3.048, 18.344], [10.0, 6.359, 18.428], [7.908, 0.619, 17.806], [1.215, 3.138, 16.865], [4.863, 8.244, 22.045], [3.745, 6.494, 22.35], [2.339, 8.234, 21.864], [7.621, 3.002, 23.808], [7.498, 8.213, 19.722], [2.834, 2.064, 17.283], [3.572, 6.445, 20.222], [1.082, 8.244, 23.45], [1.08, 4.743, 23.456], [7.59, 4.748, 21.851], [1.067, 9.418, 18.796], [5.018, 6.437, 18.301], [7.589, 1.252, 21.851], [6.33, 1.249, 23.434], [8.882, 6.384, 20.204], [9.884, 10.145, 18.213], [7.621, 9.999, 23.801], [2.309, 4.928, 19.725], [5.86, 4.31, 18.842], [7.399, 1.124, 19.768], [2.337, 4.736, 21.872], [-0.069, 9.996, 23.877], [3.746, 9.995, 22.342], [0.365, 2.836, 15.025], [1.082, 1.244, 23.452], [2.524, 4.102, 15.487], [-0.382, 8.249, 22.056], [7.531, 4.789, 19.73], [5.182, 9.998, 23.864], [7.622, 6.502, 23.803], [0.73, 4.467, 18.306], [7.592, 8.246, 21.848], [8.913, 10.203, 20.093], [5.38, 2.817, 16.404], [4.86, 1.248, 22.049], [6.482, 1.118, 16.417], [4.885, 9.76, 18.674], [4.395, 3.504, 14.739], [3.886, 1.63, 14.362], [1.628, 10.665, 15.428], [9.997, 1.045, 15.362], [-0.145, 10.304, 13.654], [1.412, 4.085, 13.818], [9.019, 8.973, 12.732], [8.331, 2.941, 20.096], [8.742, 7.871, 14.429], [3.252, 10.051, 11.623], [6.164, 2.806, 13.664], [5.541, 0.84, 13.244], [-0.007, 4.939, 12.788], [7.74, 6.006, 16.081], [9.743, 9.531, 16.244], [6.35, 9.885, 20.113], [8.39, 5.227, 17.922], [3.263, 0.812, 15.903], [4.926, 9.394, 12.115], [3.276, 4.249, 12.915]]}, "run_times": ["melt and quench of 2 cells with the learned potential PET-MAD, 64 runs (164 atoms): 4,152 to 5,146 s each on 4 vCPUs (AMD EPYC).", "r²SCAN relaxation, 127 runs (164 atoms): 97 to 1,127 s each on 16 vCPUs (AMD EPYC, Intel Xeon).", "HSE06 single point, 4 runs (164 atoms): 407 to 981 s each on 16 vCPUs (AMD EPYC, Intel Xeon)."]}